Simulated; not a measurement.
{"material": "P4/mmm CuAu(101) on P6₃/mmc Ti₃Al(10-10)", "family": "joints between two conductors", "design": {"substrate": "Ti3Al", "film": "CuAu", "fit": 1}, "method": "One abrupt interface between two stoichiometric slabs in vacuum, at 0 K, with the film strained to the substrate. Indices are on the axes of each space group's standard setting. Each crystal was relaxed beforehand in r²SCAN+rVV10 in VASP. The learned potential PET-MAD ranked its faces and endings, and with D3 chose the arrangement, and but for magnetic metals and some other magnets set the film's thinning and inner displacements and each slab's far face, which DFT holds as they are. r²SCAN+rVV10 in our DFT code (PAW, 480 eV, dipole correction) relaxed up to 6 Å on each side of the interface, and the same atoms of each slab alone, for up to three pairs of endings. The values are those of the pair with the highest work of separation less the cost of its two cuts, which is the potential's less what the bare slabs gain in DFT.", "check_against_measurements": {"summary": "The works were compared with published values for 30 pairs. The 6 pairs of solid elements, whose values rest on estimated surface energies, were 0.27 J/m² off (root mean square), but the 24 of a metal on a carbide, nitride or boride, mostly measured as liquid drops and then raised by 28% (the median by which the solid metals' calculated surface energies exceed their liquids' measured surface tensions), were 1.3 J/m² too high on average, and their differences hardly beat predicting none (1.15 against 1.26 J/m²). The work functions of 41 faces, nearly all of elements, were 0.31 eV off, and 0.11 eV too low on average. Works between other compounds, and the distance, are unchecked. About a fifth of the library was added after this comparison: most of its magnets, ordered alloys and semimetals, every crystal of over 24 atoms, and those with Pr, Nd or a noble gas.", "properties": {"work of separation": {"bar": "missed, with an error in a change of 1.18 J/m², against a bar of 0.45 and 1.44 for predicting no change", "least_change_taken_as_resolved": "1.45 J/m²"}, "contact potential": {"bar": "missed, with an error in a change of 0.41 eV, against a bar of 0.30 and 0.82 for predicting no change", "least_change_taken_as_resolved": "0.45 eV"}}}, "warnings": ["Nothing tests how far the two crystals would react in time, or whether this interface could be grown. Other faces, endings or oxygen contents can give very different values."], "caution": "Some of these results are doubtful; see the notes after them.", "substrate": {"formula": "Ti3Al", "space_group": "P6_3/mmc", "face": "(10-10)", "cells_in_the_ending": 1, "outer_planes_before_relaxing": "Ti₂, TiAl at 0.8 Å, TiAl at 2.5 Å", "on_the_relaxed_bare_face": "each element's outermost atom lies at a depth of 0.0 Å for Ti and 0.6 Å for Al", "bare_work_function_eV": 3.53}, "film": {"formula": "CuAu", "space_group": "P4/mmm", "face": "(101)", "cells_in_the_ending": 1, "outer_planes_before_relaxing": "CuAu, CuAu at 2.2 Å", "on_the_relaxed_bare_face": "each element's outermost atom lies at a depth of 0.0 Å for Au and 0.1 Å for Cu", "note": "The lattice lengths are the unstrained crystal's, and the bare levels the strained film's.", "bare_work_function_eV": 5.01}, "fit": "2 cells of CuAu(101) on 1 of Ti₃Al(10-10), with [10-1] along [0001], in 26.5 Å² and 48 atoms; the film is strained by +3.0% and −0.9% in the plane and −0.3% along its normal", "values": {"work_of_separation_J_per_m2": 3.78, "shortest_distance_across_A": 2.59, "contact_potential_eV": 1.47}, "standard_errors": {"work_of_separation_J_per_m2": 0.06, "contact_potential_eV": 0.34, "shortest_distance_across_A": 0.05}, "definitions": {"work_of_separation_J_per_m2": "The energy to part the interface into two relaxed slabs, with the film still strained.", "shortest_distance_across_A": "The shortest distance between an atom of the substrate and one of the film.", "contact_potential_eV": "The film's work function less the substrate's, on the bare faces that join.", "standard_errors": "Rough allowances for tied endings, a field in a slab, charge in r²SCAN's bands or a semimetal's gap on the k-mesh. They aren't statistical, and leave out the method's own error."}, "search": ["the learned potential PET-MAD, with D3's dispersion, relaxed 32 placings of 2 pairs of endings, and has a work of separation of 4.07 J/m² for this one", "Ti₃Al ends, before relaxing and in one cell of its face, in Ti₂, TiAl at 0.8 Å, TiAl at 2.5 Å", "CuAu ends, before relaxing and in one cell of its face, in CuAu, CuAu at 2.2 Å", "CuAu's (101) is (111) on the fcc-like axes that are often used for it"], "other_endings": ["in the same DFT with Ti₃Al ending in TiAl, Ti₂ at 0.8 Å, Ti₂ at 2.5 Å, which ranks 0.04 J/m² behind: contact potential +0.80 eV and work of separation 3.65 J/m², with a bare work function of 4.21 eV for Ti₃Al and Cu–Al nearest across (its joined cell's furthest atom, of Au, moved 0.58 Å)", "another pair of endings ties with the first, in this ranking or in the potential's alone, so its values could have come first"], "bonding": "shortest distance across 2.59 Å (Cu–Ti, the film's atom first); contacts within 1.17 times their covalent radii and 0.7 Å of both atoms' shortest: Cu–Ti 15.1 per nm² at 2.59–2.65 Å, Au–Al 7.5 per nm² at 2.76 Å, Au–Ti 22.6 per nm² at 2.79–2.93 Å", "structure": {"cell_A": [[4.624, 0.0, 0.0], [0.0, 5.74, 0.0], [0.0, 0.0, 40.32]], "symbols": "Ti Ti Al Ti Ti Al Ti Ti Ti Ti Al Ti Ti Al Ti Ti Ti Ti Al Ti Ti Al Ti Ti Cu Au Cu Au Cu Au Cu Au Cu Au Cu Au Cu Au Cu Au Cu Au Cu Au Cu Au Cu Au", "substrate_atoms": 24, "positions_from_the_learned_potential_A": [[3.46, 1.37, 7.2], [3.46, 4.38, 7.2], [1.15, 2.87, 7.86], [1.15, 0.0, 7.99], [3.47, 2.87, 9.5], [3.46, 0.0, 9.6], [1.15, 1.41, 10.36], [1.15, 4.33, 10.36], [3.47, 4.34, 12.06], [3.47, 1.41, 12.06], [1.16, 0.0, 12.87], [1.16, 2.87, 12.9], [3.47, 5.74, 14.49], [3.47, 2.87, 14.53], [1.16, 4.28, 15.34], [1.16, 1.46, 15.34], [3.46, 1.46, 17.03], [3.46, 4.26, 17.03], [1.15, 2.86, 17.81], [1.15, 5.74, 17.86], [3.46, 2.86, 19.47], [3.46, 5.73, 19.48], [1.15, 1.44, 20.16], [1.15, 4.29, 20.16], [1.27, 2.86, 33.05], [3.54, 4.3, 33.12], [3.19, 2.87, 30.9], [0.88, 4.3, 30.87], [0.48, 2.86, 28.69], [2.79, 4.3, 28.69], [2.25, 2.86, 26.56], [4.56, 4.3, 26.47], [4.11, 2.86, 24.21], [1.86, 4.3, 24.38], [1.16, 2.87, 22.31], [3.5, 4.31, 21.88], [1.27, 5.73, 33.05], [3.54, 1.43, 33.12], [3.19, 5.74, 30.9], [0.88, 1.43, 30.87], [0.48, 5.74, 28.69], [2.79, 1.43, 28.69], [2.25, 5.73, 26.55], [4.56, 1.43, 26.47], [4.1, 5.74, 24.23], [1.86, 1.43, 24.38], [1.16, 5.73, 22.34], [3.5, 1.43, 21.88]], "relaxed_positions_A": [[3.46, 1.37, 7.2], [3.46, 4.38, 7.2], [1.15, 2.87, 7.86], [1.15, 0.0, 7.99], [3.47, 2.87, 9.5], [3.46, 0.0, 9.6], [1.15, 1.41, 10.36], [1.15, 4.33, 10.36], [3.47, 4.34, 12.06], [3.47, 1.41, 12.06], [1.16, 0.0, 12.87], [1.16, 2.87, 12.9], [3.47, 5.74, 14.49], [3.47, 2.87, 14.53], [1.16, 4.28, 15.34], [1.16, 1.46, 15.34], [3.46, 1.47, 17.04], [3.46, 4.27, 17.04], [1.14, 2.87, 17.82], [1.14, 5.74, 17.89], [3.45, 2.87, 19.43], [3.45, 5.74, 19.53], [1.14, 1.46, 20.19], [1.14, 4.28, 20.19], [1.31, 2.87, 33.1], [3.59, 4.3, 33.17], [3.24, 2.87, 30.96], [0.92, 4.3, 30.92], [0.52, 2.87, 28.75], [2.83, 4.3, 28.75], [2.23, 2.87, 26.63], [4.55, 4.3, 26.48], [4.15, 2.87, 24.2], [1.91, 4.3, 24.45], [1.23, 2.87, 22.37], [3.53, 4.3, 21.88], [1.31, 5.74, 33.1], [3.59, 1.43, 33.17], [3.24, 5.74, 30.96], [0.92, 1.43, 30.92], [0.52, 5.74, 28.75], [2.83, 1.43, 28.75], [2.23, 5.74, 26.63], [4.55, 1.43, 26.48], [4.14, 5.74, 24.22], [1.9, 1.43, 24.45], [1.22, 5.74, 22.4], [3.53, 1.44, 21.88]], "largest_force_eV_per_A": 0.021}, "notes_on_the_results": {"warnings": ["The calculated cell of CuAu differs in shape from its measured one by over 5%, so the fit and the strains may not be the real crystal's."]}, "run_times": ["structure search with the learned potential PET-MAD and D3 (48 atoms): 85 s on 16 vCPUs (AMD EPYC).", "r²SCAN+rVV10 relaxation of a slab in our DFT code, 5 runs (24 to 48 atoms): 48 to 197 s each on 16 vCPUs (Intel Xeon).", "r²SCAN+rVV10 single point of a slab in our DFT code, 5 runs (24 to 48 atoms): 33 to 208 s each on 16 vCPUs (Intel Xeon)."]}